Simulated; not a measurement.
{"material": "amorphous Er₂Mg₂O₅ on GaN", "family": "amorphous insulators on GaN and silicon carbide", "design": {"channel": "GaN", "host": "Mg", "guest": "Er", "share": 0.5, "nitrogen": 0}, "what": "one periodic stack of partly crystallised Er₂Mg₂O₅ and GaN(0001), with two interfaces", "formula": "Er26Ga120Mg26H18N120O74", "method": "Quenched from the melt with the learned potential PET-MAD, and partly relaxed in r²SCAN (our DFT code) with the channel's inner planes held. The barriers use this stack's line-up, HSE06 edges for the channel, and dielectric-dependent PBE0 edges for the vibrating glass. The channel is two mirrored halves, whose backs are capped with hydrogen and face each other across a gap.", "check_against_measurements": {"summary": "Barriers for holes were compared with 18 photoemission values from three groups, mostly of simple oxides on GaN. A change of insulator within one group's values was 0.63 eV off, against 1.03 eV for predicting no change, but among the metal oxides alone it was hardly better than predicting no change. Barriers for electrons failed the same check (1.6 eV off, no better than no change), and oxynitrides, the interface's own dipole and the other properties are unchecked.", "properties": {"barrier for holes": {"bar": "missed, with an error in a change of 0.63 eV, where 0.5 was allowed and predicting no change gives 1.03", "least_change_taken_as_resolved": "0.65 eV"}}, "failed": {"barrier for electrons": "an error in a change of 1.63 eV, against a bar of 0.50 and 1.60 for predicting no change"}}, "known_limit": "Against 12 measured cases on GaN and SiC, ten of this method's conduction edges were within about 0.8 eV, as often high as low. MgO's was about 3 eV too low, and that of an oxide of Al and Ti 1.5 eV too high. So a change in the barrier for electrons between insulators was no better than predicting none. Where our DFT code holds a lanthanide's 4f shell in the core, it uses pslibrary's PAW files with an added f projector. That projector was set by agreement with VASP, so a repeat in VASP isn't wholly independent.", "caveats": ["The learned potential treated Er as Y. DFT has Er with its 4f shell in the core, so the edges leave out any 4f levels.", "By our own rule, a cell is partly crystallised if its cations' strongest Bragg peak is over half a perfect crystal's. Glassy ones have 0.15 to 0.4 of it, and some lie between.", "The hybrid's gaps of these glasses can miss those of real films by about 2 eV either way. Silica's is 9.9 eV against a measured 8.9 (Afanas'ev and Stesmans, 2000), and MgO's barriers on GaN are 2.3 eV for holes and 0.1 for electrons, against a measured 1.2 and 2.8 (Supardan and colleagues, 2019)."], "against_photoemission": "This very pair wasn't compared. In the check's MgO on GaN, the insulator's conduction edge over the channel's valence edge is 2.91 eV below one group's measured value, and the barrier for holes is 1.12 eV above one group's measured value. This design may miss by another amount.", "quench_ps": 13.8, "partly_crystallised": true, "strongest_bragg_peak_of_the_cations": 0.629, "barriers_ev": {"electrons": 0.608, "holes": 1.929}, "r2scan_gap_at_one_k_point_ev": 2.419, "largest_force_left_ev_angstrom": 0.044, "structure_from_learned_potential": {"lattice_angstrom": [[9.567, 5.524, 0.0], [-9.567, 5.524, 0.0], [0.0, 0.0, 46.998]], "sites_fractional": [["Ga", 0.9943, 0.4959, 0.5982], ["Ga", 0.1632, 0.8328, 0.596], ["Ga", 0.9964, 0.997, 0.5978], ["Ga", 0.1636, 0.3286, 0.5964], ["Ga", 0.3286, 0.6634, 0.5959], ["Ga", 0.3324, 0.1656, 0.5965], ["Ga", 0.498, 0.4979, 0.5964], ["Ga", 0.666, 0.8313, 0.5965], ["Ga", 0.4998, 0.0001, 0.5956], ["Ga", 0.6657, 0.3329, 0.5978], ["Ga", 0.8339, 0.6649, 0.5973], ["Ga", 0.8317, 0.1633, 0.5982], ["N", 0.1608, 0.6624, 0.5835], ["N", 0.3327, 0.9995, 0.5828], ["N", 0.1648, 0.1632, 0.5832], ["N", 0.3304, 0.497, 0.5831], ["N", 0.4978, 0.831, 0.5833], ["N", 0.4994, 0.3318, 0.5833], ["N", 0.6656, 0.6646, 0.5833], ["N", 0.8309, 0.9988, 0.5832], ["N", 0.6676, 0.1672, 0.5836], ["N", 0.8313, 0.4971, 0.5833], ["N", 0.9967, 0.8324, 0.5831], ["N", 0.9972, 0.3311, 0.5841], ["Ga", 0.1654, 0.6657, 0.5419], ["Ga", 0.3333, 0.0001, 0.5415], ["Ga", 0.1663, 0.1659, 0.5418], ["Ga", 0.3331, 0.4994, 0.5417], ["Ga", 0.5, 0.8331, 0.5417], ["Ga", 0.5002, 0.333, 0.5418], ["Ga", 0.6669, 0.6665, 0.5419], ["Ga", 0.8334, 0.0002, 0.5419], ["Ga", 0.6675, 0.1674, 0.542], ["Ga", 0.8333, 0.4996, 0.542], ["Ga", 0.9992, 0.8334, 0.5418], ["Ga", 0.9994, 0.3332, 0.5422], ["N", 0.0, 0.5, 0.5281], ["N", 0.1667, 0.8333, 0.5281], ["N", 0.0, 0.0, 0.5281], ["N", 0.1667, 0.3333, 0.5281], ["N", 0.3333, 0.6667, 0.5281], ["N", 0.3333, 0.1667, 0.5281], ["N", 0.5, 0.5, 0.5281], ["N", 0.6667, 0.8333, 0.5281], ["N", 0.5, 0.0, 0.5281], ["N", 0.6667, 0.3333, 0.5281], ["N", 0.8333, 0.6667, 0.5281], ["N", 0.8333, 0.1667, 0.5281], ["Ga", 0.0, 0.5, 0.4865], ["Ga", 0.1667, 0.8333, 0.4865], ["Ga", 0.0, 0.0, 0.4865], ["Ga", 0.1667, 0.3333, 0.4865], ["Ga", 0.3333, 0.6667, 0.4865], ["Ga", 0.3333, 0.1667, 0.4865], ["Ga", 0.5, 0.5, 0.4865], ["Ga", 0.6667, 0.8333, 0.4865], ["Ga", 0.5, 0.0, 0.4865], ["Ga", 0.6667, 0.3333, 0.4865], ["Ga", 0.8333, 0.6667, 0.4865], ["Ga", 0.8333, 0.1667, 0.4865], ["N", 0.1667, 0.6667, 0.4728], ["N", 0.3333, 1.0, 0.4728], ["N", 0.1667, 0.1667, 0.4728], ["N", 0.3333, 0.5, 0.4728], ["N", 0.5, 0.8333, 0.4728], ["N", 0.5, 0.3333, 0.4728], ["N", 0.6667, 0.6667, 0.4728], ["N", 0.8333, 1.0, 0.4728], ["N", 0.6667, 0.1667, 0.4728], ["N", 0.8333, 0.5, 0.4728], ["N", 0.0, 0.8333, 0.4728], ["N", 1.0, 0.3333, 0.4728], ["Ga", 0.1667, 0.6667, 0.4312], ["Ga", 0.3333, 1.0, 0.4312], ["Ga", 0.1667, 0.1667, 0.4312], ["Ga", 0.3333, 0.5, 0.4312], ["Ga", 0.5, 0.8333, 0.4312], ["Ga", 0.5, 0.3333, 0.4312], ["Ga", 0.6667, 0.6667, 0.4312], ["Ga", 0.8333, 1.0, 0.4312], ["Ga", 0.6667, 0.1667, 0.4312], ["Ga", 0.8333, 0.5, 0.4312], ["Ga", 0.0, 0.8333, 0.4312], ["Ga", 1.0, 0.3333, 0.4312], ["N", 0.0, 0.5, 0.4176], ["N", 0.1667, 0.8333, 0.4176], ["N", 0.0, 0.0, 0.4176], ["N", 0.1667, 0.3333, 0.4176], ["N", 0.3333, 0.6667, 0.4176], ["N", 0.3333, 0.1667, 0.4176], ["N", 0.5, 0.5, 0.4176], ["N", 0.6667, 0.8333, 0.4176], ["N", 0.5, 0.0, 0.4176], ["N", 0.6667, 0.3333, 0.4176], ["N", 0.8333, 0.6667, 0.4176], ["N", 0.8333, 0.1667, 0.4176], ["Ga", 0.0, 0.5, 0.3759], ["Ga", 0.1667, 0.8333, 0.3759], ["Ga", 0.0, 0.0, 0.3759], ["Ga", 0.1667, 0.3333, 0.3759], ["Ga", 0.3333, 0.6667, 0.3759], ["Ga", 0.3333, 0.1667, 0.3759], ["Ga", 0.5, 0.5, 0.3759], ["Ga", 0.6667, 0.8333, 0.3759], ["Ga", 0.5, 0.0, 0.3759], ["Ga", 0.6667, 0.3333, 0.3759], ["Ga", 0.8333, 0.6667, 0.3759], ["Ga", 0.8333, 0.1667, 0.3759], ["N", 0.1667, 0.6667, 0.3623], ["N", 0.3333, 1.0, 0.3623], ["N", 0.1667, 0.1667, 0.3623], ["N", 0.3333, 0.5, 0.3623], ["N", 0.5, 0.8333, 0.3623], ["N", 0.5, 0.3333, 0.3623], ["N", 0.6667, 0.6667, 0.3623], ["N", 0.8333, 1.0, 0.3623], ["N", 0.6667, 0.1667, 0.3623], ["N", 0.8333, 0.5, 0.3623], ["N", 0.0, 0.8333, 0.3623], ["N", 1.0, 0.3333, 0.3623], ["H", 0.3333, 1.0, 0.3406], ["H", 0.1667, 0.1667, 0.3406], ["H", 0.3333, 0.5, 0.3406], ["H", 0.5, 0.8333, 0.3406], ["H", 0.6667, 0.6667, 0.3406], ["H", 0.6667, 0.1667, 0.3406], ["H", 0.8333, 0.5, 0.3406], ["H", 0.0, 0.8333, 0.3406], ["H", 1.0, 0.3333, 0.3406], ["Ga", 0.0099, 0.5067, 0.9996], ["Ga", 0.1705, 0.8393, 0.002], ["Ga", 0.0084, 0.0082, 0.0014], ["Ga", 0.1718, 0.3429, 0.0003], ["Ga", 0.3428, 0.6716, 0.9999], ["Ga", 0.3436, 0.1736, 0.0015], ["Ga", 0.5033, 0.5006, 0.0005], ["Ga", 0.6743, 0.84, 0.9994], ["Ga", 0.5068, 0.0041, 0.9988], ["Ga", 0.6701, 0.3366, 0.9986], ["Ga", 0.8408, 0.6724, 0.9991], ["Ga", 0.8397, 0.1828, 0.0005], ["N", 0.1759, 0.6739, 0.0138], ["N", 0.3399, 0.0046, 0.014], ["N", 0.175, 0.1745, 0.0139], ["N", 0.3407, 0.5063, 0.0143], ["N", 0.5083, 0.8387, 0.0133], ["N", 0.5078, 0.3388, 0.0145], ["N", 0.6722, 0.6715, 0.0127], ["N", 0.8392, 0.0092, 0.0127], ["N", 0.668, 0.1712, 0.0137], ["N", 0.8391, 0.5042, 0.0125], ["N", 0.0031, 0.8387, 0.0143], ["N", 0.0075, 0.3426, 0.0148], ["Ga", 0.1678, 0.6669, 0.0552], ["Ga", 0.3348, 0.0007, 0.0553], ["Ga", 0.168, 0.1681, 0.0553], ["Ga", 0.3343, 0.5009, 0.0554], ["Ga", 0.501, 0.834, 0.0549], ["Ga", 0.5016, 0.3343, 0.0555], ["Ga", 0.6675, 0.6674, 0.0547], ["Ga", 0.8337, 0.0012, 0.0548], ["Ga", 0.6663, 0.1673, 0.055], ["Ga", 0.834, 0.5002, 0.0544], ["Ga", 0.9999, 0.8335, 0.0556], ["Ga", 0.0012, 0.3347, 0.0556], ["N", 0.0, 0.5, 0.0689], ["N", 0.1667, 0.8333, 0.0689], ["N", 0.0, 0.0, 0.0689], ["N", 0.1667, 0.3333, 0.0689], ["N", 0.3333, 0.6667, 0.0689], ["N", 0.3333, 0.1667, 0.0689], ["N", 0.5, 0.5, 0.0689], ["N", 0.6667, 0.8333, 0.0689], ["N", 0.5, 0.0, 0.0689], ["N", 0.6667, 0.3333, 0.0689], ["N", 0.8333, 0.6667, 0.0689], ["N", 0.8333, 0.1667, 0.0689], ["Ga", 0.0, 0.5, 0.1105], ["Ga", 0.1667, 0.8333, 0.1105], ["Ga", 0.0, 0.0, 0.1105], ["Ga", 0.1667, 0.3333, 0.1105], ["Ga", 0.3333, 0.6667, 0.1105], ["Ga", 0.3333, 0.1667, 0.1105], ["Ga", 0.5, 0.5, 0.1105], ["Ga", 0.6667, 0.8333, 0.1105], ["Ga", 0.5, 0.0, 0.1105], ["Ga", 0.6667, 0.3333, 0.1105], ["Ga", 0.8333, 0.6667, 0.1105], ["Ga", 0.8333, 0.1667, 0.1105], ["N", 0.1667, 0.6667, 0.1241], ["N", 0.3333, 1.0, 0.1241], ["N", 0.1667, 0.1667, 0.1241], ["N", 0.3333, 0.5, 0.1241], ["N", 0.5, 0.8333, 0.1241], ["N", 0.5, 0.3333, 0.1241], ["N", 0.6667, 0.6667, 0.1241], ["N", 0.8333, 1.0, 0.1241], ["N", 0.6667, 0.1667, 0.1241], ["N", 0.8333, 0.5, 0.1241], ["N", 0.0, 0.8333, 0.1241], ["N", 1.0, 0.3333, 0.1241], ["Ga", 0.1667, 0.6667, 0.1658], ["Ga", 0.3333, 1.0, 0.1658], ["Ga", 0.1667, 0.1667, 0.1658], ["Ga", 0.3333, 0.5, 0.1658], ["Ga", 0.5, 0.8333, 0.1658], ["Ga", 0.5, 0.3333, 0.1658], ["Ga", 0.6667, 0.6667, 0.1658], ["Ga", 0.8333, 1.0, 0.1658], ["Ga", 0.6667, 0.1667, 0.1658], ["Ga", 0.8333, 0.5, 0.1658], ["Ga", 0.0, 0.8333, 0.1658], ["Ga", 1.0, 0.3333, 0.1658], ["N", 0.0, 0.5, 0.1794], ["N", 0.1667, 0.8333, 0.1794], ["N", 0.0, 0.0, 0.1794], ["N", 0.1667, 0.3333, 0.1794], ["N", 0.3333, 0.6667, 0.1794], ["N", 0.3333, 0.1667, 0.1794], ["N", 0.5, 0.5, 0.1794], ["N", 0.6667, 0.8333, 0.1794], ["N", 0.5, 0.0, 0.1794], ["N", 0.6667, 0.3333, 0.1794], ["N", 0.8333, 0.6667, 0.1794], ["N", 0.8333, 0.1667, 0.1794], ["Ga", 0.0, 0.5, 0.221], ["Ga", 0.1667, 0.8333, 0.221], ["Ga", 0.0, 0.0, 0.221], ["Ga", 0.1667, 0.3333, 0.221], ["Ga", 0.3333, 0.6667, 0.221], ["Ga", 0.3333, 0.1667, 0.221], ["Ga", 0.5, 0.5, 0.221], ["Ga", 0.6667, 0.8333, 0.221], ["Ga", 0.5, 0.0, 0.221], ["Ga", 0.6667, 0.3333, 0.221], ["Ga", 0.8333, 0.6667, 0.221], ["Ga", 0.8333, 0.1667, 0.221], ["N", 0.1667, 0.6667, 0.2347], ["N", 0.3333, 1.0, 0.2347], ["N", 0.1667, 0.1667, 0.2347], ["N", 0.3333, 0.5, 0.2347], ["N", 0.5, 0.8333, 0.2347], ["N", 0.5, 0.3333, 0.2347], ["N", 0.6667, 0.6667, 0.2347], ["N", 0.8333, 1.0, 0.2347], ["N", 0.6667, 0.1667, 0.2347], ["N", 0.8333, 0.5, 0.2347], ["N", 0.0, 0.8333, 0.2347], ["N", 1.0, 0.3333, 0.2347], ["H", 0.3333, 1.0, 0.2564], ["H", 0.1667, 0.1667, 0.2564], ["H", 0.3333, 0.5, 0.2564], ["H", 0.5, 0.8333, 0.2564], ["H", 0.6667, 0.6667, 0.2564], ["H", 0.6667, 0.1667, 0.2564], ["H", 0.8333, 0.5, 0.2564], ["H", 0.0, 0.8333, 0.2564], ["H", 1.0, 0.3333, 0.2564], ["O", 0.7822, 0.1698, 0.8506], ["Mg", 0.6844, 0.186, 0.8864], ["Mg", 0.8297, 0.9839, 0.6589], ["O", 0.3339, 0.8583, 0.6826], ["Er", 0.715, 0.1476, 0.8056], ["O", 0.7786, 0.3701, 0.8191], ["O", 0.4868, 0.1686, 0.6882], ["Mg", 0.3668, 0.9942, 0.7818], ["O", 0.089, 0.145, 0.7753], ["O", 0.8291, 0.6484, 0.6359], ["O", 0.2318, 0.0138, 0.9132], ["O", 0.7329, 0.8063, 0.8644], ["O", 0.9762, 0.6424, 0.6931], ["Er", 0.4034, 0.4597, 0.7838], ["Er", 0.149, 0.6618, 0.8801], ["Mg", 0.1435, 0.8246, 0.8323], ["Er", 0.1471, 0.6767, 0.6626], ["O", 0.0286, 0.6307, 0.7666], ["Mg", 0.6625, 0.659, 0.9445], ["Mg", 0.9809, 0.832, 0.7008], ["O", 0.9949, 0.6748, 0.9084], ["Mg", 0.1982, 0.1969, 0.9489], ["O", 0.6914, 0.5478, 0.9127], ["O", 0.5029, 0.4936, 0.961], ["O", 0.1195, 0.452, 0.7417], ["O", 0.1766, 0.0008, 0.6942], ["O", 0.0304, 0.5353, 0.9609], ["Er", 0.509, 0.8406, 0.9296], ["O", 0.4144, 0.6255, 0.7561], ["O", 0.8536, 0.1736, 0.7677], ["Er", 0.6727, 0.6992, 0.8239], ["Er", 0.5092, 0.3407, 0.9296], ["Er", 0.5507, 0.3327, 0.7222], ["O", 0.8463, 0.6856, 0.9596], ["Mg", 0.5324, 0.8194, 0.7678], ["O", 0.8477, 0.2158, 0.9624], ["O", 0.8295, 0.1582, 0.638], ["O", 0.5147, 0.1312, 0.8064], ["O", 0.3234, 0.6546, 0.6354], ["Er", 0.1863, 0.1207, 0.7347], ["Er", 0.0034, 0.3241, 0.6649], ["Er", 0.6709, 0.6513, 0.6612], ["O", 0.3072, 0.8205, 0.8507], ["O", 0.3486, 0.3071, 0.8241], ["O", 0.0228, 0.0258, 0.9617], ["Er", 0.8128, 0.5297, 0.7885], ["Mg", 0.3476, 0.9975, 0.7083], ["Er", 0.319, 0.4973, 0.7159], ["Mg", 0.0525, 0.3052, 0.7713], ["O", 0.6046, 0.4972, 0.7973], ["O", 0.4938, 0.9883, 0.9598], ["O", 0.6663, 0.8286, 0.6361], ["Mg", 0.3401, 0.9818, 0.8793], ["O", 0.3678, 0.8151, 0.7847], ["O", 0.3076, 0.3189, 0.9137], ["O", 0.5023, 0.6492, 0.9147], ["Mg", 0.8278, 0.5746, 0.8777], ["Mg", 0.3371, 0.0022, 0.9459], ["O", 0.4883, 0.4898, 0.6357], ["O", 0.3472, 0.6695, 0.9602], ["Er", 0.2352, 0.4247, 0.8407], ["O", 0.9951, 0.153, 0.6938], ["O", 0.0993, 0.4598, 0.8656], ["O", 0.1851, 0.5105, 0.6825], ["O", 0.1876, 0.4448, 0.7978], ["Mg", 0.1953, 0.6979, 0.9473], ["O", 0.5044, 0.1806, 0.8791], ["Er", 0.1607, 0.1454, 0.663], ["Mg", 0.6627, 0.8257, 0.7083], ["Mg", 0.3317, 0.9958, 0.6518], ["Er", 0.5526, 0.3159, 0.8359], ["O", 0.6771, 0.9916, 0.6865], ["O", 0.9942, 0.9077, 0.741], ["O", 0.6952, 0.9207, 0.7427], ["O", 0.6597, 0.8997, 0.8037], ["O", 0.3326, 0.3455, 0.6844], ["O", 0.9902, 0.645, 0.8484], ["Mg", 0.2171, 0.6136, 0.7715], ["Mg", 0.8211, 0.4993, 0.6591], ["O", 0.814, 0.8299, 0.6874], ["Mg", 0.9039, 0.3899, 0.8526], ["O", 0.3095, 0.811, 0.912], ["O", 0.5002, 0.6686, 0.6895], ["O", 0.9896, 0.0071, 0.6364], ["O", 0.6873, 0.8465, 0.9587], ["Er", 0.9473, 0.4891, 0.7264], ["O", 0.3369, 0.1635, 0.6363], ["O", 0.9779, 0.0296, 0.9055], ["O", 0.6627, 0.3326, 0.6375], ["O", 0.5011, 0.0042, 0.6353], ["O", 0.1622, 0.3236, 0.636], ["O", 0.7046, 0.0302, 0.9051], ["O", 0.173, 0.8405, 0.6345], ["O", 0.1773, 0.928, 0.7965], ["Er", 0.4894, 0.8246, 0.6601], ["O", 0.8347, 0.2996, 0.6966], ["O", 0.8597, 0.7703, 0.7934], ["O", 0.6636, 0.3464, 0.9593], ["O", 0.6541, 0.5303, 0.855], ["O", 0.815, 0.3902, 0.89], ["O", 0.1692, 0.8468, 0.9625], ["O", 0.1858, 0.3517, 0.962], ["Er", 0.0202, 0.8581, 0.9324], ["Mg", 0.489, 0.3296, 0.6579], ["Mg", 0.3458, 0.5015, 0.9409], ["Er", 0.8612, 0.9599, 0.7713], ["Er", 0.1837, 0.1407, 0.8855], ["Mg", 0.0339, 0.8102, 0.7704], ["O", 0.6513, 0.4663, 0.6854], ["Er", 0.8522, 0.4835, 0.9356], ["Mg", 0.3237, 0.4866, 0.6534], ["O", 0.4396, 0.6196, 0.8271], ["Mg", 0.428, 0.794, 0.8236], ["Mg", 0.8179, 0.1211, 0.7176], ["O", 0.3552, 0.1767, 0.9617], ["O", 0.7437, 0.4202, 0.7478], ["O", 0.3574, 0.0786, 0.745], ["Er", 0.6601, 0.167, 0.6643], ["Er", 0.8433, 0.0257, 0.8694], ["O", 0.3704, 0.3488, 0.7434], ["Er", 0.1703, 0.1049, 0.8162], ["Er", 0.8511, 0.0562, 0.9416], ["O", 0.1994, 0.0018, 0.8539], ["O", 0.0679, 0.1716, 0.8483], ["Mg", 0.6116, 0.6294, 0.8854], ["O", 0.9795, 0.4874, 0.6387]]}, "structure_after_r2scan": {"lattice_angstrom": [[9.567, 5.524, 0.0], [-9.567, 5.524, 0.0], [0.0, 0.0, 46.998]], "sites_fractional": [["Ga", 0.9945, 0.4958, 0.5982], ["Ga", 0.1619, 0.8304, 0.5963], ["Ga", 0.9965, 0.9968, 0.5983], ["Ga", 0.1636, 0.3281, 0.5969], ["Ga", 0.3281, 0.6628, 0.5964], ["Ga", 0.3311, 0.1642, 0.5968], ["Ga", 0.4973, 0.4974, 0.5961], ["Ga", 0.6656, 0.8311, 0.5968], ["Ga", 0.4992, 0.9992, 0.5961], ["Ga", 0.6652, 0.3316, 0.5979], ["Ga", 0.833, 0.6639, 0.5972], ["Ga", 0.8304, 0.1623, 0.5983], ["N", 0.161, 0.6615, 0.5835], ["N", 0.3319, 0.9983, 0.5832], ["N", 0.1645, 0.163, 0.5835], ["N", 0.3295, 0.4967, 0.5832], ["N", 0.4973, 0.8305, 0.5837], ["N", 0.4987, 0.3305, 0.5836], ["N", 0.6652, 0.6645, 0.5834], ["N", 0.8309, 0.9982, 0.5836], ["N", 0.6665, 0.1658, 0.5838], ["N", 0.8309, 0.4961, 0.5834], ["N", 0.9965, 0.8319, 0.5834], ["N", 0.9969, 0.3302, 0.5844], ["Ga", 0.1655, 0.6656, 0.542], ["Ga", 0.3332, 1.0, 0.5417], ["Ga", 0.1662, 0.166, 0.542], ["Ga", 0.3327, 0.4994, 0.5418], ["Ga", 0.4999, 0.833, 0.5419], ["Ga", 0.5001, 0.3328, 0.542], ["Ga", 0.6669, 0.6667, 0.5419], ["Ga", 0.8334, 0.0002, 0.5421], ["Ga", 0.6673, 0.1671, 0.5421], ["Ga", 0.8332, 0.4995, 0.5421], ["Ga", 0.9992, 0.8335, 0.542], ["Ga", 0.9994, 0.3331, 0.5424], ["N", 0.0, 0.5, 0.5281], ["N", 0.1667, 0.8333, 0.5281], ["N", 0.0, 0.0, 0.5281], ["N", 0.1667, 0.3333, 0.5281], ["N", 0.3333, 0.6667, 0.5281], ["N", 0.3333, 0.1667, 0.5281], ["N", 0.5, 0.5, 0.5281], ["N", 0.6667, 0.8333, 0.5281], ["N", 0.5, 0.0, 0.5281], ["N", 0.6667, 0.3333, 0.5281], ["N", 0.8333, 0.6667, 0.5281], ["N", 0.8333, 0.1667, 0.5281], ["Ga", 0.0, 0.5, 0.4865], ["Ga", 0.1667, 0.8333, 0.4865], ["Ga", 0.0, 0.0, 0.4865], ["Ga", 0.1667, 0.3333, 0.4865], ["Ga", 0.3333, 0.6667, 0.4865], ["Ga", 0.3333, 0.1667, 0.4865], ["Ga", 0.5, 0.5, 0.4865], ["Ga", 0.6667, 0.8333, 0.4865], ["Ga", 0.5, 0.0, 0.4865], ["Ga", 0.6667, 0.3333, 0.4865], ["Ga", 0.8333, 0.6667, 0.4865], ["Ga", 0.8333, 0.1667, 0.4865], ["N", 0.1667, 0.6667, 0.4728], ["N", 0.3333, 1.0, 0.4728], ["N", 0.1667, 0.1667, 0.4728], ["N", 0.3333, 0.5, 0.4728], ["N", 0.5, 0.8333, 0.4728], ["N", 0.5, 0.3333, 0.4728], ["N", 0.6667, 0.6667, 0.4728], ["N", 0.8333, 1.0, 0.4728], ["N", 0.6667, 0.1667, 0.4728], ["N", 0.8333, 0.5, 0.4728], ["N", 0.0, 0.8333, 0.4728], ["N", 1.0, 0.3333, 0.4728], ["Ga", 0.1667, 0.6667, 0.4312], ["Ga", 0.3333, 1.0, 0.4312], ["Ga", 0.1667, 0.1667, 0.4312], ["Ga", 0.3333, 0.5, 0.4312], ["Ga", 0.5, 0.8333, 0.4312], ["Ga", 0.5, 0.3333, 0.4312], ["Ga", 0.6667, 0.6667, 0.4312], ["Ga", 0.8333, 1.0, 0.4312], ["Ga", 0.6667, 0.1667, 0.4312], ["Ga", 0.8333, 0.5, 0.4312], ["Ga", 0.0, 0.8333, 0.4312], ["Ga", 1.0, 0.3333, 0.4312], ["N", 0.0, 0.5, 0.4176], ["N", 0.1667, 0.8333, 0.4176], ["N", 0.0, 0.0, 0.4176], ["N", 0.1667, 0.3333, 0.4176], ["N", 0.3333, 0.6667, 0.4176], ["N", 0.3333, 0.1667, 0.4176], ["N", 0.5, 0.5, 0.4176], ["N", 0.6667, 0.8333, 0.4176], ["N", 0.5, 0.0, 0.4176], ["N", 0.6667, 0.3333, 0.4176], ["N", 0.8333, 0.6667, 0.4176], ["N", 0.8333, 0.1667, 0.4176], ["Ga", 0.0, 0.5, 0.3759], ["Ga", 0.1667, 0.8333, 0.3759], ["Ga", 0.0, 0.0, 0.3759], ["Ga", 0.1667, 0.3333, 0.3759], ["Ga", 0.3333, 0.6667, 0.3759], ["Ga", 0.3333, 0.1667, 0.3759], ["Ga", 0.5, 0.5, 0.3759], ["Ga", 0.6667, 0.8333, 0.3759], ["Ga", 0.5, 0.0, 0.3759], ["Ga", 0.6667, 0.3333, 0.3759], ["Ga", 0.8333, 0.6667, 0.3759], ["Ga", 0.8333, 0.1667, 0.3759], ["N", 0.1667, 0.6667, 0.3623], ["N", 0.3333, 1.0, 0.3623], ["N", 0.1667, 0.1667, 0.3623], ["N", 0.3333, 0.5, 0.3623], ["N", 0.5, 0.8333, 0.3623], ["N", 0.5, 0.3333, 0.3623], ["N", 0.6667, 0.6667, 0.3623], ["N", 0.8333, 1.0, 0.3623], ["N", 0.6667, 0.1667, 0.3623], ["N", 0.8333, 0.5, 0.3623], ["N", 0.0, 0.8333, 0.3623], ["N", 1.0, 0.3333, 0.3623], ["H", 0.3333, 1.0, 0.3406], ["H", 0.1667, 0.1667, 0.3406], ["H", 0.3333, 0.5, 0.3406], ["H", 0.5, 0.8333, 0.3406], ["H", 0.6667, 0.6667, 0.3406], ["H", 0.6667, 0.1667, 0.3406], ["H", 0.8333, 0.5, 0.3406], ["H", 0.0, 0.8333, 0.3406], ["H", 1.0, 0.3333, 0.3406], ["Ga", 0.005, 0.5026, 0.9992], ["Ga", 0.1669, 0.8356, 0.0019], ["Ga", 0.0041, 0.004, 0.0008], ["Ga", 0.1684, 0.339, 0.9999], ["Ga", 0.3389, 0.6683, 0.9998], ["Ga", 0.3397, 0.1698, 0.0013], ["Ga", 0.4997, 0.4974, 0.0007], ["Ga", 0.6701, 0.8362, 0.9993], ["Ga", 0.5035, 0.0005, 0.9982], ["Ga", 0.6672, 0.3336, 0.9986], ["Ga", 0.8371, 0.6688, 0.9987], ["Ga", 0.8366, 0.1775, 0.9995], ["N", 0.1718, 0.6699, 0.0135], ["N", 0.3371, 0.0012, 0.0137], ["N", 0.1711, 0.1704, 0.0136], ["N", 0.337, 0.5029, 0.0142], ["N", 0.5046, 0.8356, 0.0131], ["N", 0.5043, 0.3354, 0.0143], ["N", 0.669, 0.6682, 0.0125], ["N", 0.8357, 0.0048, 0.0126], ["N", 0.6656, 0.168, 0.0131], ["N", 0.8357, 0.5015, 0.0125], ["N", 0.9998, 0.8353, 0.0139], ["N", 0.0037, 0.3385, 0.0142], ["Ga", 0.1673, 0.6664, 0.0551], ["Ga", 0.3346, 0.0003, 0.0552], ["Ga", 0.1674, 0.1676, 0.0551], ["Ga", 0.3336, 0.5004, 0.0553], ["Ga", 0.5006, 0.8339, 0.0548], ["Ga", 0.5011, 0.3338, 0.0555], ["Ga", 0.6672, 0.6671, 0.0546], ["Ga", 0.8333, 0.0009, 0.0547], ["Ga", 0.6661, 0.1668, 0.0547], ["Ga", 0.8335, 0.5, 0.0544], ["Ga", 0.9994, 0.8332, 0.0554], ["Ga", 0.0005, 0.3341, 0.0552], ["N", 0.0, 0.5, 0.0689], ["N", 0.1667, 0.8333, 0.0689], ["N", 0.0, 0.0, 0.0689], ["N", 0.1667, 0.3333, 0.0689], ["N", 0.3333, 0.6667, 0.0689], ["N", 0.3333, 0.1667, 0.0689], ["N", 0.5, 0.5, 0.0689], ["N", 0.6667, 0.8333, 0.0689], ["N", 0.5, 0.0, 0.0689], ["N", 0.6667, 0.3333, 0.0689], ["N", 0.8333, 0.6667, 0.0689], ["N", 0.8333, 0.1667, 0.0689], ["Ga", 0.0, 0.5, 0.1105], ["Ga", 0.1667, 0.8333, 0.1105], ["Ga", 0.0, 0.0, 0.1105], ["Ga", 0.1667, 0.3333, 0.1105], ["Ga", 0.3333, 0.6667, 0.1105], ["Ga", 0.3333, 0.1667, 0.1105], ["Ga", 0.5, 0.5, 0.1105], ["Ga", 0.6667, 0.8333, 0.1105], ["Ga", 0.5, 0.0, 0.1105], ["Ga", 0.6667, 0.3333, 0.1105], ["Ga", 0.8333, 0.6667, 0.1105], ["Ga", 0.8333, 0.1667, 0.1105], ["N", 0.1667, 0.6667, 0.1241], ["N", 0.3333, 1.0, 0.1241], ["N", 0.1667, 0.1667, 0.1241], ["N", 0.3333, 0.5, 0.1241], ["N", 0.5, 0.8333, 0.1241], ["N", 0.5, 0.3333, 0.1241], ["N", 0.6667, 0.6667, 0.1241], ["N", 0.8333, 1.0, 0.1241], ["N", 0.6667, 0.1667, 0.1241], ["N", 0.8333, 0.5, 0.1241], ["N", 0.0, 0.8333, 0.1241], ["N", 1.0, 0.3333, 0.1241], ["Ga", 0.1667, 0.6667, 0.1658], ["Ga", 0.3333, 1.0, 0.1658], ["Ga", 0.1667, 0.1667, 0.1658], ["Ga", 0.3333, 0.5, 0.1658], ["Ga", 0.5, 0.8333, 0.1658], ["Ga", 0.5, 0.3333, 0.1658], ["Ga", 0.6667, 0.6667, 0.1658], ["Ga", 0.8333, 1.0, 0.1658], ["Ga", 0.6667, 0.1667, 0.1658], ["Ga", 0.8333, 0.5, 0.1658], ["Ga", 0.0, 0.8333, 0.1658], ["Ga", 1.0, 0.3333, 0.1658], ["N", 0.0, 0.5, 0.1794], ["N", 0.1667, 0.8333, 0.1794], ["N", 0.0, 0.0, 0.1794], ["N", 0.1667, 0.3333, 0.1794], ["N", 0.3333, 0.6667, 0.1794], ["N", 0.3333, 0.1667, 0.1794], ["N", 0.5, 0.5, 0.1794], ["N", 0.6667, 0.8333, 0.1794], ["N", 0.5, 0.0, 0.1794], ["N", 0.6667, 0.3333, 0.1794], ["N", 0.8333, 0.6667, 0.1794], ["N", 0.8333, 0.1667, 0.1794], ["Ga", 0.0, 0.5, 0.221], ["Ga", 0.1667, 0.8333, 0.221], ["Ga", 0.0, 0.0, 0.221], ["Ga", 0.1667, 0.3333, 0.221], ["Ga", 0.3333, 0.6667, 0.221], ["Ga", 0.3333, 0.1667, 0.221], ["Ga", 0.5, 0.5, 0.221], ["Ga", 0.6667, 0.8333, 0.221], ["Ga", 0.5, 0.0, 0.221], ["Ga", 0.6667, 0.3333, 0.221], ["Ga", 0.8333, 0.6667, 0.221], ["Ga", 0.8333, 0.1667, 0.221], ["N", 0.1667, 0.6667, 0.2347], ["N", 0.3333, 1.0, 0.2347], ["N", 0.1667, 0.1667, 0.2347], ["N", 0.3333, 0.5, 0.2347], ["N", 0.5, 0.8333, 0.2347], ["N", 0.5, 0.3333, 0.2347], ["N", 0.6667, 0.6667, 0.2347], ["N", 0.8333, 1.0, 0.2347], ["N", 0.6667, 0.1667, 0.2347], ["N", 0.8333, 0.5, 0.2347], ["N", 0.0, 0.8333, 0.2347], ["N", 1.0, 0.3333, 0.2347], ["H", 0.3333, 1.0, 0.2564], ["H", 0.1667, 0.1667, 0.2564], ["H", 0.3333, 0.5, 0.2564], ["H", 0.5, 0.8333, 0.2564], ["H", 0.6667, 0.6667, 0.2564], ["H", 0.6667, 0.1667, 0.2564], ["H", 0.8333, 0.5, 0.2564], ["H", 0.0, 0.8333, 0.2564], ["H", 1.0, 0.3333, 0.2564], ["O", 0.7758, 0.1522, 0.8493], ["Mg", 0.6765, 0.1704, 0.8847], ["Mg", 0.832, 0.9848, 0.6599], ["O", 0.3309, 0.8541, 0.6827], ["Er", 0.7031, 0.127, 0.8052], ["O", 0.7629, 0.3491, 0.817], ["O", 0.4886, 0.1676, 0.69], ["Mg", 0.3487, 0.9655, 0.7835], ["O", 0.0738, 0.1233, 0.7762], ["O", 0.8236, 0.6453, 0.6357], ["O", 0.2208, 0.9994, 0.9129], ["O", 0.7204, 0.7869, 0.8629], ["O", 0.9762, 0.6373, 0.6932], ["Er", 0.3842, 0.4321, 0.7836], ["Er", 0.1358, 0.6426, 0.88], ["Mg", 0.1242, 0.8029, 0.833], ["Er", 0.1471, 0.6716, 0.6634], ["O", 0.0103, 0.6077, 0.7667], ["Mg", 0.6563, 0.6528, 0.9436], ["Mg", 0.9755, 0.8242, 0.7007], ["O", 0.9885, 0.6635, 0.9087], ["Mg", 0.1898, 0.1874, 0.948], ["O", 0.6812, 0.5346, 0.9124], ["O", 0.4971, 0.488, 0.961], ["O", 0.1037, 0.4323, 0.7412], ["O", 0.172, 0.0, 0.6948], ["O", 0.0192, 0.5259, 0.9604], ["Er", 0.4991, 0.8307, 0.9293], ["O", 0.3961, 0.597, 0.7567], ["O", 0.8371, 0.1502, 0.7656], ["Er", 0.6557, 0.6752, 0.823], ["Er", 0.5018, 0.3382, 0.9315], ["Er", 0.5439, 0.3388, 0.7195], ["O", 0.8396, 0.6784, 0.9589], ["Mg", 0.5154, 0.7903, 0.7689], ["O", 0.8415, 0.1976, 0.9613], ["O", 0.825, 0.1579, 0.6383], ["O", 0.5036, 0.1061, 0.8066], ["O", 0.3223, 0.6555, 0.6361], ["Er", 0.1781, 0.0973, 0.7374], ["Er", 0.001, 0.3231, 0.6637], ["Er", 0.668, 0.6513, 0.6602], ["O", 0.2877, 0.7973, 0.8506], ["O", 0.3345, 0.2826, 0.8234], ["O", 0.0141, 0.0154, 0.9608], ["Er", 0.7915, 0.5073, 0.7865], ["Mg", 0.3444, 0.9926, 0.7086], ["Er", 0.3069, 0.4824, 0.7161], ["Mg", 0.0365, 0.2824, 0.7704], ["O", 0.5868, 0.476, 0.7961], ["O", 0.4845, 0.9777, 0.9592], ["O", 0.6636, 0.8283, 0.6365], ["Mg", 0.3284, 0.9645, 0.8781], ["O", 0.3493, 0.7859, 0.7857], ["O", 0.3004, 0.3027, 0.9125], ["O", 0.4963, 0.6414, 0.9146], ["Mg", 0.813, 0.5563, 0.8769], ["Mg", 0.3294, 0.9952, 0.9456], ["O", 0.4875, 0.4902, 0.6353], ["O", 0.3409, 0.6635, 0.96], ["Er", 0.221, 0.4008, 0.8399], ["O", 0.9876, 0.1493, 0.6911], ["O", 0.0928, 0.4458, 0.8645], ["O", 0.1792, 0.5045, 0.6832], ["O", 0.1702, 0.4184, 0.7979], ["Mg", 0.1857, 0.6879, 0.9468], ["O", 0.4964, 0.1586, 0.8749], ["Er", 0.1606, 0.147, 0.6642], ["Mg", 0.6555, 0.8169, 0.7078], ["Mg", 0.3263, 0.9896, 0.6517], ["Er", 0.5396, 0.2932, 0.8345], ["O", 0.6719, 0.9884, 0.6875], ["O", 0.9818, 0.8903, 0.7415], ["O", 0.6767, 0.8828, 0.7444], ["O", 0.6482, 0.8782, 0.8041], ["O", 0.3362, 0.346, 0.6844], ["O", 0.9765, 0.6209, 0.8491], ["Mg", 0.1991, 0.588, 0.7721], ["Mg", 0.82, 0.4982, 0.659], ["O", 0.8091, 0.8237, 0.6872], ["Mg", 0.8956, 0.3787, 0.8512], ["O", 0.3005, 0.7932, 0.9112], ["O", 0.4907, 0.6605, 0.6888], ["O", 0.993, 0.0096, 0.6368], ["O", 0.6778, 0.8385, 0.9584], ["Er", 0.9392, 0.4809, 0.7257], ["O", 0.333, 0.1598, 0.6369], ["O", 0.9652, 0.0104, 0.9046], ["O", 0.6608, 0.3277, 0.6377], ["O", 0.4999, 0.0022, 0.6361], ["O", 0.1632, 0.3234, 0.6366], ["O", 0.695, 0.0117, 0.9041], ["O", 0.1701, 0.8315, 0.6347], ["O", 0.1587, 0.9065, 0.7976], ["Er", 0.4878, 0.8235, 0.6605], ["O", 0.834, 0.299, 0.6952], ["O", 0.8396, 0.7438, 0.7928], ["O", 0.6595, 0.342, 0.9592], ["O", 0.639, 0.5087, 0.8539], ["O", 0.8069, 0.3756, 0.8898], ["O", 0.1619, 0.839, 0.9622], ["O", 0.1838, 0.345, 0.9616], ["Er", 0.0136, 0.8461, 0.9323], ["Mg", 0.4882, 0.3303, 0.6568], ["Mg", 0.3399, 0.4968, 0.9409], ["Er", 0.8454, 0.9354, 0.7711], ["Er", 0.1704, 0.122, 0.8854], ["Mg", 0.0189, 0.7887, 0.7708], ["O", 0.649, 0.469, 0.6843], ["Er", 0.8435, 0.475, 0.9346], ["Mg", 0.3256, 0.4888, 0.6545], ["O", 0.4232, 0.5933, 0.8273], ["Mg", 0.4097, 0.7675, 0.8245], ["Mg", 0.8209, 0.1245, 0.7166], ["O", 0.3486, 0.1701, 0.9615], ["O", 0.7329, 0.4136, 0.7451], ["O", 0.3301, 0.0413, 0.7469], ["Er", 0.6575, 0.1643, 0.6648], ["Er", 0.83, 0.0049, 0.8689], ["O", 0.3538, 0.3268, 0.743], ["Er", 0.1541, 0.0846, 0.8169], ["Er", 0.8401, 0.0377, 0.9404], ["O", 0.182, 0.9818, 0.8543], ["O", 0.0565, 0.1529, 0.8486], ["Mg", 0.5968, 0.6112, 0.8845], ["O", 0.9813, 0.488, 0.6387]]}, "definitions": "The barrier for holes is the channel's valence edge less the insulator's, and that for electrons is the insulator's conduction edge less the channel's. By our own rule, the glass's valence edge passes over one filled level for every 20 anions, which in oxides usually puts it 0.2 to 0.7 eV under the highest, and with nitrogen can put it further. Its conduction edge passes over up to as many empty levels that are spread over fewer than ten atoms.", "run_times": ["r²SCAN and HSE06 on the channel's crystal in our DFT code (4 atoms): 11 s on 16 vCPUs (Intel Xeon).", "melt, quench and vibrations of the glass with PET-MAD, 6 runs (108 atoms): 2,392 to 3,002 s each on 4 vCPUs (AMD EPYC).", "r²SCAN relaxation of the glass in our DFT code, 6 runs (108 atoms): 88 to 420 s each on 16 vCPUs (AMD EPYC, Intel Xeon).", "levels of the glass in our DFT code, once with HSE06 and twice with dielectric-dependent PBE0, 6 runs (108 atoms): 273 to 500 s each on 16 vCPUs (AMD EPYC, Intel Xeon).", "melt and quench of the insulator on the channel with PET-MAD, 10 runs (294 atoms): 1,045 to 2,207 s each on 16 vCPUs (AMD EPYC).", "r²SCAN relaxation of the stack in our DFT code, 10 runs (384 atoms): 454 to 1,208 s each on 16 vCPUs (AMD EPYC, Intel Xeon)."]}